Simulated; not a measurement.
{"formula": "C2H3AgN4", "space_group": "C2/c", "property": "effective masses", "method": {"name": "r²SCAN+rVV10 without spin–orbit coupling or phonons, as the bare bands' conductivity masses, averaged over each edge's carriers at 300 K", "program": "The DFT code and BoltzTraP2 26.3.1", "known_error": "In our tests against HSE06 with spin–orbit coupling, r²SCAN's mean masses were 8% off for the electrons of 12 semiconductors and 13% off for the holes of nine, which were mostly too light."}, "notes": ["A carrier's mass is the harmonic mean over directions.", "The distance to the next band is the least at one k-point, among the states within 0.1 eV of the edge.", "Values are capped at 50 mₑ. A heavier mass is only rough, and the interpolation's noise can make it far too light.", "Coordinates of k are in the reciprocal axes of the conventional cell.", "The remaining notes are on the crystal's structure and ground state.", "Another structure of this formula may hold other molecules, as an isomer does, and then isn't a form of the same compound.", "The gap in r²SCAN+rVV10 is typically 20 to 30% too narrow, by our tests."], "caution": "The crystal's structure or ground state is in some doubt; see the notes after the results.", "values": {"electron_mass_mₑ": 1.8, "electron_masses_by_direction_mₑ": {"at 15° from c": 1.3, "along b": 2.2, "at 15° from the normal to the bc plane": 2.4}, "electron_density_of_states_mass_mₑ": 1.8, "effective_density_of_conduction_states_at_300_K_per_cm3": 6e+19, "conduction_bottom_at": "zone-boundary point k = (0, 1, 0)", "distance_to_the_next_conduction_band_eV": 0.58, "hole_mass_mₑ": 2.9, "hole_masses_by_direction_mₑ": {"along b": 1.6, "along [101]": 2.7, "at 13° from [10−1]": "over 50"}, "hole_density_of_states_mass_mₑ": 6.9, "effective_density_of_valence_states_at_300_K_per_cm3": 4.6e+20, "valence_top_at": "zone-boundary point k = (0, 1, 0)", "distance_to_the_next_valence_band_eV": 0.0}, "structure": {"cell": {"a": 9.463, "b": 11.384, "c": 7.483, "beta": 96.68}, "sites": [["Ag", "8f", 0.1222, 0.1191, 0.1268], ["C", "8f", 0.0681, 0.3727, 0.5467], ["C", "8f", 0.1227, 0.2594, 0.6218], ["N", "8f", 0.0737, 0.1545, 0.565], ["N", "8f", 0.1475, 0.0759, 0.6723], ["N", "8f", 0.2249, 0.246, 0.7596], ["N", "8f", 0.2376, 0.1299, 0.7894], ["H", "8f", 0.0404, 0.3871, 0.9216], ["H", "8f", 0.0633, 0.3726, 0.4004], ["H", "8f", 0.1356, 0.4451, 0.6007]], "relaxed_in": "r²SCAN+rVV10", "starting_structure": "a measured one from the Crystallography Open Database"}, "ground_state": {"method": "r²SCAN+rVV10", "program": "dft", "energy_above_hull_meV_per_atom": 287, "magnetic_order": "none"}, "notes_on_the_results": {"notes": ["Holes, whose edge lies at the zone-boundary point k = (0, 1, 0): 1.57 mₑ along b, 2.69 along [101] and 70 at 13° from [10−1], with a harmonic mean of 2.94. Their density-of-states mass, with all bands and valleys, is 6.94 mₑ. At the edge's own wavevector, the next band lies 0.25 eV lower. Among the states within 0.1 eV of the edge, that vertical distance falls to zero.", "The remaining notes are on the crystal's structure and ground state.", "The crystal's strongest bonds, judged by their lengths, formed layers before its relaxation, and now form a three-dimensional network.", "Another structure of this formula, in space group C2/c too but with its atoms arranged differently, lies 73 meV per atom below the crystal."]}, "run_times": {"this_property": ["r²SCAN+rVV10 single point with band energies, 5 runs (40 atoms, 3×3×3 k-mesh): from 14 s (bands at 44 k-points) to 35 s (bands at 320 k-points) on 16 vCPUs (AMD EPYC), summing to 2.2 min.", "BoltzTraP2, band interpolation and Boltzmann transport (40 atoms, 8 bands, 566 irreducible k-points): 4 s on 4 vCPUs (AMD EPYC).", "Together these used 35 vCPU-minutes."]}}